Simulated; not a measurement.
{"formula": "La2BiN", "space_group": "P4/nmm", "property": "electron–phonon coupling and superconductivity", "method": {"name": "An attempt at harmonic phonons and their coupling to the electrons by linear response in PBEsol, with spin–orbit coupling, and then at the isotropic Eliashberg equations, with an assumed μ* of 0.13, the conventional value (arXiv:cond-mat/9604124), which we take at the phonons' root mean square energy", "program": "dft"}, "notes": ["The second relaxation and the linear response have no dispersion forces.", "The second relaxation has no spin–orbit coupling.", "It's in PBEsol since we don't run r²SCAN's linear response with spin–orbit coupling."], "caution": "Some of these results are doubtful; see the notes after them.", "structure": {"origin_choice": 2, "cell": {"a": 4.81, "c": 9.498}, "sites": [["La", "2a", 0.75, 0.25, 0], ["La", "2c", 0.25, 0.25, 0.3269], ["Bi", "2c", 0.25, 0.25, 0.6995], ["N", "2c", 0.25, 0.25, 0.0884]], "relaxed_in": "r²SCAN+rVV10", "starting_structure": "a calculated one from the Materials Project"}, "values": {"electron_phonon_coupling_lambda": null, "superconducting_temperature_K": null}, "ground_state": {"method": "r²SCAN+rVV10", "program": "dft", "energy_above_hull_meV_per_atom": 0, "magnetic_order": "none"}, "notes_on_the_results": {"notes": ["No value is given. It is a semimetal or a poor metal, with a plasma energy of 1.1 eV in PBEsol, whose few carriers depend too much on the functional and the mesh.", "The run's numbers follow all the same. They may be far off.", "The DFT code relaxed the crystal again in PBEsol, where its volume is 2.4% smaller. Linear response gave its harmonic phonons and their coupling to the electrons, with spin–orbit coupling, on a mesh that stands for a supercell 13 Å wide. The electrons' smearing of 0.4 eV, with which the phonons were calculated, can hide a weak charge-density wave. For the sums over the Fermi surface, the phonons and their coupling were interpolated onto a much denser mesh.", "Coupling: λ = 0.19, with 0.12 states per eV per atom at PBEsol's Fermi level. The phonons that couple have a logarithmic mean of 12.8 meV and a root mean square of 23.2 meV, so λ⟨ω²⟩ = 103 meV². That product goes inversely as the mass of the atoms that move, so it weighs light atoms most, and compares the strength of scattering only between crystals of like masses. The highest phonon is 61.7 meV.", "Phonons under 12.0 meV give half of λ. By wavevector, the 9% of the zone that couples most strongly gives half. The three lowest of the 24 branches give 14%. By the atoms that move, La gives 0.09, Bi gives 0.04 and N gives 0.06.", "Transition: the isotropic Eliashberg equations give none down to 0.1 K with an assumed repulsion of μ* = 0.13, or even 0.10.", "The coupling makes the electrons 1 + λ = 1.19 times as heavy, and with that their heat capacity over the temperature is γ = 1.38 mJ/(mol K²) per formula unit. The bands alone give a plasma energy of E = 1.1 eV and a Fermi speed of v = 0.31 × 10⁶ m/s, in the mean over directions. With no isotropic transition, no gap, penetration depth or coherence length is given.", "With an eighth of the points on the mesh for the Fermi surface, λ comes out 10% higher. That is usually mostly the coarser mesh's own error, and no error bar. The full mesh's density of states is within 3% of the converged one. The phonons' own mesh wasn't refined. At q = (0, 0, 0.5), q = (0.5, 0, 0.5) and q = (0.5, 0.5, 0.5) in the reciprocal axes of the cell that is given, where a distortion would double the primitive cell, the phonons are merely interpolated, so an instability there could be missed.", "The remaining notes are on the crystal's structure and ground state.", "The ground state's bands, in r²SCAN+rVV10, touch or overlap only slightly, and that functional can close a real gap.", "Spin–orbit coupling takes the ground state's density of states at the Fermi level from 0.06 to 0.10 per eV per atom."], "on_the_method": {"known_error": "In our tests on 11 heavy superconductors it gave 0.4 to 3.4 times the measured transition temperatures, and typically 0.8 times. Those runs had passed the checks that this one failed."}}, "run_times": {"this_property": ["PBEsol single point, 2 runs (8 atoms): 7 s (75 k-points) and 13 s (432 k-points) on 4 vCPUs (Intel Xeon).", "PBEsol relaxation (8 atoms, 192 k-points, 6 steps): 24 s on 4 vCPUs (Intel Xeon).", "PBEsol+SOC DFPT electron–phonon coupling with its ground state, Boltzmann resistivity and Eliashberg equations (8 atoms, 64 k-points, 8-point q-mesh, 1,728-point fine k- and q-mesh): 56 min on 60 vCPUs (AMD EPYC).", "Together these used 56 vCPU-hours."]}}